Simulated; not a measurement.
{"formula": "W3Mo3B4", "space_group": "Amm2", "property": "orbital make-up of the electronic states", "method": {"name": "r²SCAN, with Löwdin's projections of the states", "program": "our DFT code", "known_error": "In our tests on 61 crystals, our DFT code and VASP agreed within 0.05 eV on a centre and 1 point on a share nine times in ten, but another choice of orbitals often changes a share by 10 to 60% of itself, and typically moves a centre by 0.1 eV, or by 0.3 for an early metal's d and 0.7 for a metal's p."}, "notes": ["Our DFT code projects the states on free atoms' orbitals, made orthogonal by Löwdin's method, and our own script averages over energy, so counts and shares are approximate.", "A shell's centre is the mean energy of the middle 80% of its filled states, over all its element's atoms, and its marks are the means around their 10% and 90% points. Its count includes its share of the bonds, so a formally empty shell has one too.", "Energies are from the Fermi level, and states are counted down to −17 eV. A shell may have gaps between its marks, so its centre is a mean and needn't be a level. Weight in a distant band can pull a mark far out, and the centre too.", "Densities of states are of both spins, and are converged to about 5%, except beside narrow peaks and in dips. Those at the Fermi level are averaged over about 0.1 eV, so beside a steep edge they take in its tail.", "The rest of the states lies in shells that aren't named, such as most elements' outer s, or in no orbital, as between the atoms. Most metals' empty p shells aren't projected on, so their neighbours' counts and shares take in part of that weight.", "These states are calculated without spin–orbit coupling, which would split W 5d."], "structure": {"cell": {"a": 3.15, "b": 8.524, "c": 8.515}, "sites": [["W", "2a", 0, 0, 0], ["W", "4e", 0.5, 0.2496, 0.4223], ["Mo", "2a", 0, 0, 0.3429], ["Mo", "4d", 0, 0.171, 0.6726], ["B", "2b", 0.5, 0, 0.5582], ["B", "2b", 0.5, 0, 0.7881], ["B", "4e", 0.5, 0.1145, 0.1715]], "relaxed_in": "r²SCAN", "starting_structure": "a calculated one from the Alexandria database"}, "values": {"filled_shells": {"W 5d": {"electrons_per_atom": 4.8, "centre_eV": -3.85, "lower_mark_eV": -7.2, "upper_mark_eV": -0.9}, "Mo 4d": {"electrons_per_atom": 5.1, "centre_eV": -3.94, "lower_mark_eV": -7.5, "upper_mark_eV": -1.0}, "B 2p": {"electrons_per_atom": 2.5, "centre_eV": -5.01, "lower_mark_eV": -8.4, "upper_mark_eV": -2.5}}, "states_at_the_fermi_level_per_eV_per_atom": 0.45, "mean_states_per_eV_per_atom_in_ranges_from_the_fermi_level": {"−1.5 to 0 eV": 0.34, "−0.3 to 0 eV": 0.41, "0 to 0.3 eV": 0.49, "0 to 1.5 eV": 0.56}, "shares_at_the_fermi_level_percent": {"Mo 4d": 46, "W 5d": 41, "B 2p": 9, "the rest": 4}, "states_at_the_fermi_level_per_eV_per_atom_of_its_element": {"W 5d": 0.61, "Mo 4d": 0.69, "B 2p": 0.11}}, "ground_state": {"method": "r²SCAN", "program": "our DFT code", "energy_above_hull_meV_per_atom": 51, "magnetic_order": "none"}, "notes_on_the_results": {"notes": ["Within 1.5 eV of the Fermi level the density of states, per eV and atom and averaged over about 0.1 eV, is highest (0.70) at the upper end of that range. Within 1.5 eV of the Fermi level it is lowest (0.23) at −1.10 eV."]}, "run_times": {"this_property": ["Our DFT code, r²SCAN single point with density of states (10 atoms, 396 k-points, 2,541-point k-mesh for the density of states): 28 s on 16 vCPUs (AMD EPYC)."]}}